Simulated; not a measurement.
{"formula": "Bi8Se9", "space_group": "R-3m", "property": "pair of antisites", "of": {"defect": "Bi and Se on each other's sites", "charge": 0}, "method": {"name": "r²SCAN+rVV10 supercell, relaxed in a fixed cell", "program": "dft", "known_error": "It wasn't checked against measurement; in seven tests a larger cell changed it by up to 0.34 eV, and may change it by more where the two atoms aren't neighbours or leave their sites."}, "notes": ["Two nearby atoms of unlike elements, from among Bi and Se, were exchanged in a supercell of 136 atoms that repeats every 11.1 Å, and all atoms were relaxed in the fixed cell.", "An element's sites are numbered in the order in which the structure lists them.", "The values leave out spin–orbit coupling."], "caution": "The crystal's structure or ground state is in some doubt; see the notes after the results.", "values": {"energy_to_exchange_two_nearby_atoms_eV": 0.19}, "structure": {"cell": {"a": 4.19, "c": 99.802}, "sites": [["Bi", "6c", 0, 0, 0.1154], ["Bi", "6c", 0, 0, 0.1755], ["Bi", "6c", 0, 0, 0.3525], ["Bi", "6c", 0, 0, 0.4106], ["Se", "3a", 0, 0, 0], ["Se", "6c", 0, 0, 0.0621], ["Se", "6c", 0, 0, 0.2367], ["Se", "6c", 0, 0, 0.2989], ["Se", "6c", 0, 0, 0.4643]], "relaxed_in": "r²SCAN+rVV10", "starting_structure": "a calculated one from the Materials Project"}, "ground_state": {"method": "r²SCAN+rVV10", "program": "dft", "energy_above_hull_meV_per_atom": 4, "magnetic_order": "none"}, "notes_on_the_results": {"notes": ["The cheapest pair is Bi2–Se5 (3.61 Å), whose exchange takes 0.19 eV.", "The mean distance to the atoms that were nearest to each site goes from 3.00 to 2.78 Å with Se on Bi2's site (3 Bi) and from 2.88 to 3.06 Å with Bi on Se5's site (3 Bi).", "The swap is set against the supercell relaxed without it, which lies 0.03 eV above the undistorted crystal. A learned potential (PET-OMat) gave DFT its first guesses, and found no other low minimum by pushing the atoms around this pair, leaving aside any in which it goes back. Also relaxed: Bi2–Se3 (6.11 Å), 0.64 eV higher. Further pairs were relaxed only with that potential, which puts Bi4–Se2 (2.86 Å), Bi1–Se5 (2.88 Å), Bi3–Se4 (2.86 Å) and 7 more higher, though it can misrank them. The relaxation kept any symmetry that the pair has, which may be all that stops its atoms from going back.", "The remaining notes are on the crystal's structure and ground state.", "The ground state's bands, in r²SCAN+rVV10, touch or overlap only slightly, and that functional can close a real gap.", "Spin–orbit coupling takes the ground state's density of states at the Fermi level from 0.04 to 0.09 per eV per atom."]}, "run_times": {"this_property": ["The learned potential PET-OMat, relaxations of a supercell with an antisite pair (136 atoms, 12 defect positions): 2.4 min on 16 vCPUs (AMD EPYC).", "r²SCAN+rVV10 relaxation in a fixed cell, 3 runs (136 atoms, 4 k-points): from 3.8 min (7 steps) to 4.9 min (6 steps) on 16 vCPUs (AMD EPYC), summing to 13 min.", "r²SCAN+rVV10 single point, 8 runs: from 14 s (17 atoms, 32 k-points) to 5.0 min (136 atoms, 12 k-points) on 16 vCPUs (AMD EPYC), summing to 25 min.", "Together these used 11 vCPU-hours.", "Its runs, timed or not, include those on the perfect crystal."]}}